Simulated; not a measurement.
{"formula": "YScRh2", "space_group": "P4/mmm", "property": "plasma frequency and Fermi velocity", "method": {"name": "r²SCAN", "program": "The DFT code and BoltzTraP2 26.3.1", "known_error": "In our tests on 28 metals, its plasma frequencies missed the measured ones by 13% in the median and were mostly too high, most of all in the magnets Fe and FeSn, at 1.7 and 2.6 times the measured."}, "notes": ["The sums over the Fermi surface are at 300 K, without spin–orbit coupling. The plasma frequency is Drude's, unscreened. All electrons are taken to have one mean free path λ, which isn't calculated. Correlations that make electrons heavier are left out."], "caution": "Some of these results are doubtful; see the notes after them.", "values": {"plasma_frequency_eV": 4.48, "rms_fermi_velocity_1e5_m_per_s": 6.16, "resistivity_times_mean_free_path_1e-16_ohm_m2": 16.5, "lowest_plasma_frequency_eV": 4.31, "highest_plasma_frequency_eV": 4.81, "resistivity_times_mean_free_path_along_best_axis_1e-16_ohm_m2": 14.5, "resistivity_times_mean_free_path_along_worst_axis_1e-16_ohm_m2": 17.7}, "structure": {"cell": {"a": 3.295, "c": 6.708}, "sites": [["Y", "1a", 0, 0, 0], ["Sc", "1b", 0, 0, 0.5], ["Rh", "2h", 0.5, 0.5, 0.2689]], "relaxed_in": "r²SCAN", "starting_structure": "a calculated one from the Alexandria database"}, "ground_state": {"method": "r²SCAN", "program": "dft", "energy_above_hull_meV_per_atom": 27, "magnetic_order": "none"}, "notes_on_the_results": {"notes": ["The plasma frequency is 4.31 eV in the ab plane and 4.81 along c, with a root mean square of 4.48. On their own k-mesh, these sums have 0.37 states per eV and atom at the Fermi level.", "The resistivity times λ is 17.7 × 10⁻¹⁶ Ω m² in the ab plane and 14.5 along c, with a harmonic mean of 16.5.", "These figures aren't quite converged: between the two densest k-meshes that were used, the lowest, the middle and the highest plasma frequency differ by 0.28, 0.28 and 0.01 eV, and their root mean square by 4%.", "A check of the slopes at some points suggests that the interpolation makes the plasma frequency about 6% too low."]}, "run_times": {"this_property": ["r²SCAN single point with band energies, 8 runs (4 atoms, 576 k-points): from 9 s (bands at 105 k-points) to 17 s (bands at 320 k-points) on 4 vCPUs (AMD EPYC), summing to 1.7 min.", "r²SCAN single point with band energies, 9 runs (4 atoms, 576 k-points): from 11 s (bands at 2,205 k-points) to 14 s (bands at 2,009 k-points) on 16 vCPUs (AMD EPYC), summing to 1.8 min.", "BoltzTraP2, band interpolation and Boltzmann transport, 4 runs (4 atoms, 5 bands): from 13 s (105 irreducible k-points) to 35 s (1,680 irreducible k-points) on 4 vCPUs (AMD EPYC), summing to 79 s.", "BoltzTraP2, band interpolation and Boltzmann transport, 2 runs (4 atoms, 5 bands): 2.3 min (4,410 irreducible k-points) and 13 min (12,054 irreducible k-points) on 32 vCPUs (AMD EPYC).", "Together these used 8.8 vCPU-hours."]}}